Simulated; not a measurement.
{"material": "amorphous SiO₂/largely crystalline HfO₂ with an oxide layer of 50% Ta and 50% W, at 3.6×10¹⁴ cations/cm²", "family": "thinner and thicker dipole layers between amorphous silica and largely crystalline hafnia", "design": {"dopant": "W", "codopant": "Ta", "share": 50, "cations": 4}, "added_cations_1e14_per_cm2": {"Ta": 1.81, "W": 1.81}, "method": "Learned potentials made this structure. NEP89 quenched the two films, and PET-MAD relaxed them, and then, with every mass set to 25 u, melted the middle of the stack at 5000 K, held it at 3200 K for 4.5 ps, cooled it to 1400 K in 9 ps and then to 100 K, and relaxed it. r²SCAN at 500 eV (PAW, Γ point, dipole correction) then relaxed it for up to 12 steps, towards 0.12 eV/Å. Atoms tagged 0 stayed where the potentials put them, and those tagged 2 moved as one body. The undoped stacks' and crystalline oxides' values were calculated beforehand in the DFT code, with the same PAW files. A threshold shift is the vacuum step of a blank, which is the same stack with a layer of HfO₂, less this stack's. The blank's layer has as many cations as this one. What HSE06 adds to the blank is taken from a blank with eight. No cell was tested for whether bonds still join the silica to the hafnia.", "check_against_measurements": "At this dose the method failed its check. With La, Al and Y, mean shifts from the blank were 0.165 V off, where predicting no shift gives 0.166, though the three came out in the measured order. From the stack with no layer, which wasn't the check's zero, they were 0.05 V off. The measured values were interpolated or scaled from other doses, and the other elements and quantities are unchecked at this one. Measured with Ta alone, in other stacks: about +0.1 V from a cap of unknown dose (Sato et al., VLSI Symposium 2008). No measured shift was compared for W.", "limits": "There is no silicon channel, gate metal or fixed charge, and the layer was put at the interface by hand. The potentials have no explicit long-range electrostatics. PET-MAD's energies favour large dipoles more than r²SCAN's do, so it probably exaggerates differences between layers. The slab's free faces can set its gap. The melt's height is fixed by an assumed volume for each oxide, which the added thickness mostly repeats.", "note": "This is one small glass. Its step scatters from glass to glass by 0.6 to 1.2 V, depending on the layer, so only the mean of many is a prediction. A state's shares are as the DFT code divides it among the atoms, and another division would give other shares.", "zero_of_the_shifts": "The blank only adds HfO₂ to HfO₂, which should shift nothing, yet its vacuum step lies 0.21 ± 0.05 V from that of the stack with no layer, for an unknown cause. So the zero of these shifts is unsure by about that much, and those from the blank were mostly more negative than the measured ones. This layer's mean shift is negative from the blank and positive from the stack with no layer, so the calculation doesn't show which way it moves a threshold.", "threshold_shift_of_all_cells_V": {"mean": -0.165, "standard_error": 0.078, "cells": 126, "mean_from_the_stack_with_no_layer": 0.047}, "r2SCAN": {"vacuum_step_hafnia_less_silica_eV": -1.519, "slab_gap_eV": 3.593, "highest_filled_state_shares": {"O": 0.96, "Si": 0.0, "Hf": 0.04, "W": 0.0, "Ta": 0.0}, "lowest_empty_state_shares": {"O": 0.38, "Si": 0.02, "Hf": 0.05, "W": 0.54, "Ta": 0.01}, "threshold_shift_V": -0.334, "largest_force_left_eV_per_angstrom": 0.091, "dopants": {"Ta": {"effective_coordination_number": 4.7, "oxygen_bond_angstrom": 1.912, "share_of_its_oxygens_on_Si": 0.22, "share_of_its_oxygens_on_Hf": 0.67}, "W": {"effective_coordination_number": 4.48, "oxygen_bond_angstrom": 1.828, "share_of_its_oxygens_on_Si": 0.4, "share_of_its_oxygens_on_Hf": 0.6}}, "Si_O_Si_bridges": 44, "oxygens_on_one_Si": 8, "O_O_bonds": 0}, "structure_from_the_learned_potentials": {"cell_angstrom": [10.5, 10.5, 28.0], "elements": "O O O O Si O Si O O O O O Si O O Si Si Si O Si Si O O O Si O Si O O Si O O O Si O O O O O Si Si O O Si O O O O O Si Si O O O O O O Si Si O Si O O O Si Si O O Si O O Si O O Hf Hf O O O O O O O O O Hf Hf O Hf O Hf Hf Hf Hf O O Hf O Hf O O O O O O O O Hf Hf O Hf Hf Hf O O O Hf O O O O O O Hf O Hf O O O O O O Hf Hf O O O Hf O O O O Hf Hf O O W O O Ta O O O O O O O W Ta", "tags": "101100001101111010111001000011101101111100010001011101000000111001010010112112121122211212111222212212111212222211222221211211111212212111122212111111111111111", "positions_angstrom": [[4.391, 8.414, 9.878], [8.443, 6.073, 7.584], [4.834, 0.305, 17.302], [5.616, 10.046, 11.791], [9.724, 2.888, 8.065], [2.887, 0.908, 7.77], [4.263, 3.494, 6.738], [10.034, 6.24, 5.574], [0.539, 7.936, 11.715], [2.621, 9.146, 12.232], [4.219, 4.968, 6.071], [10.289, 6.627, 9.705], [3.542, 1.737, 9.009], [5.157, 5.831, 9.949], [0.545, 5.336, 11.795], [7.697, 0.242, 5.595], [1.893, 1.642, 11.675], [8.454, 5.959, 5.951], [7.442, 1.414, 11.255], [6.54, 5.085, 10.407], [6.516, 5.173, 13.556], [3.634, 6.554, 7.932], [2.22, 6.694, 5.768], [0.899, 0.36, 11.562], [1.938, 1.7, 6.683], [7.77, 4.581, 5.36], [6.352, 8.117, 5.854], [4.83, 7.526, 5.71], [7.884, 5.897, 10.008], [6.648, 0.643, 12.434], [7.836, 5.213, 14.462], [3.028, 2.708, 5.982], [8.929, 8.858, 8.802], [9.153, 5.727, 8.994], [8.655, 2.882, 6.878], [9.094, 2.075, 9.34], [3.608, 4.068, 12.892], [6.52, 4.861, 12.003], [2.549, 2.024, 10.248], [8.132, 2.656, 10.527], [7.491, 9.409, 8.238], [9.236, 10.458, 5.151], [0.541, 7.594, 7.669], [1.305, 9.315, 11.279], [6.641, 9.567, 5.122], [3.904, 3.24, 8.33], [10.012, 4.357, 8.7], [6.687, 9.711, 9.56], [6.643, 8.289, 7.437], [3.916, 6.857, 9.526], [10.399, 3.979, 12.345], [1.128, 9.221, 9.657], [7.672, 0.173, 7.229], [2.478, 6.581, 10.322], [0.144, 10.117, 7.436], [0.609, 8.67, 5.268], [5.844, 3.1, 6.566], [0.024, 8.908, 8.517], [0.727, 7.261, 6.068], [7.322, 1.73, 5.043], [0.915, 6.582, 10.865], [0.965, 2.84, 12.091], [6.92, 3.574, 9.869], [1.306, 0.767, 5.511], [0.179, 10.134, 5.806], [5.232, 9.791, 10.222], [0.671, 2.4, 7.484], [8.272, 8.709, 15.476], [3.73, 6.478, 6.335], [7.495, 7.1, 5.309], [4.614, 0.677, 9.612], [7.357, 3.101, 5.949], [5.239, 5.392, 19.27], [1.86, 9.086, 18.917], [7.343, 7.168, 22.529], [0.654, 3.656, 18.649], [7.154, 8.756, 18.386], [8.491, 1.919, 22.957], [3.525, 2.541, 15.424], [8.817, 3.67, 21.144], [3.467, 5.827, 15.545], [1.485, 6.891, 14.168], [3.24, 5.415, 22.954], [0.843, 3.666, 20.951], [0.804, 8.918, 22.91], [0.515, 0.234, 18.534], [9.263, 10.223, 14.702], [8.492, 8.917, 22.957], [6.509, 3.426, 18.951], [6.092, 3.671, 20.944], [0.823, 7.275, 18.917], [1.509, 6.256, 16.112], [8.861, 8.534, 17.3], [7.343, 3.668, 22.53], [3.246, 8.922, 22.953], [6.05, 8.92, 22.898], [4.682, 8.921, 21.424], [0.276, 2.245, 17.081], [9.934, 8.919, 21.435], [3.246, 1.919, 22.953], [5.684, 4.02, 14.449], [3.562, 3.668, 21.136], [2.098, 8.729, 16.048], [7.401, 1.621, 18.738], [9.919, 8.93, 19.197], [3.567, 7.169, 21.144], [2.311, 0.737, 17.693], [4.682, 1.92, 21.424], [7.346, 0.167, 22.53], [0.802, 1.92, 22.912], [9.934, 1.92, 21.436], [2.096, 3.667, 22.534], [6.152, 0.139, 18.831], [8.406, 2.935, 15.819], [8.815, 7.172, 21.139], [6.046, 5.419, 22.901], [2.096, 7.168, 22.535], [6.093, 7.167, 20.942], [0.845, 7.171, 20.95], [2.541, 3.456, 18.362], [3.566, 0.171, 21.137], [10.409, 5.434, 19.307], [9.811, 10.253, 16.894], [2.101, 0.168, 22.536], [10.336, 7.187, 17.087], [3.289, 9.393, 17.588], [5.68, 1.733, 13.19], [10.317, 1.924, 19.386], [10.383, 1.521, 14.603], [0.798, 5.423, 22.902], [4.031, 8.491, 14.433], [8.488, 5.421, 22.954], [4.68, 5.418, 21.426], [3.799, 2.223, 17.488], [6.05, 1.921, 22.897], [0.394, 9.473, 13.987], [4.862, 1.919, 19.299], [7.004, 4.482, 16.182], [4.625, 7.972, 17.044], [8.819, 0.168, 21.144], [0.844, 0.168, 20.955], [6.094, 0.168, 20.944], [5.717, 7.189, 18.598], [9.93, 5.422, 21.43], [9.016, 3.546, 11.596], [5.542, 3.366, 17.156], [10.137, 3.01, 15.535], [2.3, 6.535, 17.905], [7.769, 0.13, 13.468], [2.08, 8.604, 14.067], [3.036, 1.486, 12.851], [10.304, 4.091, 13.975], [7.833, 4.503, 17.996], [5.771, 6.592, 13.759], [4.71, 8.925, 19.299], [6.294, 6.349, 16.633], [0.546, 4.536, 16.464], [4.19, 2.715, 13.747], [4.803, 7.038, 15.323]]}, "structure_after_r2SCAN": {"cell_angstrom": [10.5, 10.5, 28.0], "elements": "O O O O Si O Si O O O O O Si O O Si Si Si O Si Si O O O Si O Si O O Si O O O Si O O O O O Si Si O O Si O O O O O Si Si O O O O O O Si Si O Si O O O Si Si O O Si O O Si O O Hf Hf O O O O O O O O O Hf Hf O Hf O Hf Hf Hf Hf O O Hf O Hf O O O O O O O O Hf Hf O Hf Hf Hf O O O Hf O O O O O O Hf O Hf O O O O O O Hf Hf O O O Hf O O O O Hf Hf O O W O O Ta O O O O O O O W Ta", "tags": "101100001101111010111001000011101101111100010001011101000000111001010010112112121122211212111222212212111212222211222221211211111212212111122212111111111111111", "positions_angstrom": [[4.344, 8.434, 9.867], [8.443, 6.073, 7.584], [4.421, 0.291, 17.272], [5.568, 10.048, 11.78], [9.724, 2.888, 8.065], [2.887, 0.908, 7.77], [4.263, 3.494, 6.738], [10.034, 6.24, 5.574], [0.509, 7.918, 11.712], [2.518, 9.174, 12.262], [4.219, 4.968, 6.071], [10.265, 6.633, 9.702], [3.499, 1.756, 9.019], [5.134, 5.864, 9.946], [0.522, 5.302, 11.76], [7.697, 0.242, 5.595], [1.77, 1.643, 11.623], [8.454, 5.959, 5.951], [7.368, 1.439, 11.238], [6.502, 5.102, 10.41], [6.285, 5.21, 13.56], [3.634, 6.554, 7.932], [2.22, 6.694, 5.768], [0.795, 0.354, 11.471], [1.938, 1.7, 6.683], [7.77, 4.581, 5.36], [6.352, 8.117, 5.854], [4.83, 7.526, 5.71], [7.864, 5.884, 10.008], [6.516, 0.718, 12.409], [7.552, 5.298, 14.536], [3.028, 2.708, 5.982], [8.927, 8.87, 8.817], [9.138, 5.719, 8.998], [8.655, 2.882, 6.878], [9.051, 2.085, 9.326], [3.379, 4.056, 12.835], [6.435, 4.9, 12.011], [2.453, 2.061, 10.215], [8.062, 2.668, 10.492], [7.491, 9.409, 8.238], [9.236, 10.458, 5.151], [0.541, 7.594, 7.669], [1.249, 9.315, 11.26], [6.641, 9.567, 5.122], [3.904, 3.24, 8.33], [10.012, 4.357, 8.7], [6.645, 9.735, 9.532], [6.643, 8.289, 7.437], [3.892, 6.873, 9.522], [10.296, 3.987, 12.318], [1.142, 9.176, 9.644], [7.672, 0.173, 7.229], [2.46, 6.58, 10.318], [0.144, 10.117, 7.436], [0.609, 8.67, 5.268], [5.844, 3.1, 6.566], [0.024, 8.908, 8.517], [0.727, 7.261, 6.068], [7.322, 1.73, 5.043], [0.895, 6.562, 10.853], [0.822, 2.801, 12.113], [6.846, 3.59, 9.855], [1.306, 0.767, 5.511], [0.179, 10.134, 5.806], [5.195, 9.805, 10.21], [0.671, 2.4, 7.484], [7.975, 8.729, 15.417], [3.73, 6.478, 6.335], [7.495, 7.1, 5.309], [4.556, 0.704, 9.654], [7.357, 3.101, 5.949], [4.83, 5.393, 19.248], [1.438, 9.093, 18.883], [6.885, 7.175, 22.512], [0.234, 3.668, 18.633], [6.734, 8.781, 18.34], [8.033, 1.925, 22.94], [3.26, 2.517, 15.353], [8.359, 3.677, 21.127], [3.116, 5.778, 15.578], [1.191, 6.842, 14.122], [2.782, 5.422, 22.937], [0.385, 3.672, 20.934], [0.346, 8.925, 22.892], [0.12, 0.252, 18.527], [9.043, 10.233, 14.711], [8.034, 8.923, 22.94], [6.077, 3.423, 18.938], [5.633, 3.677, 20.927], [0.386, 7.278, 18.9], [1.147, 6.294, 16.094], [8.462, 8.554, 17.263], [6.885, 3.675, 22.513], [2.788, 8.929, 22.936], [5.592, 8.927, 22.881], [4.224, 8.927, 21.406], [-0.153, 2.279, 17.076], [9.476, 8.926, 21.418], [2.787, 1.926, 22.936], [5.444, 4.02, 14.415], [3.104, 3.675, 21.119], [1.708, 8.645, 16.013], [6.957, 1.612, 18.737], [9.485, 8.944, 19.176], [3.109, 7.176, 21.127], [1.897, 0.726, 17.626], [4.224, 1.927, 21.406], [6.888, 0.174, 22.513], [0.343, 1.927, 22.894], [9.476, 1.926, 21.419], [1.638, 3.674, 22.516], [5.718, 0.134, 18.816], [8.061, 2.925, 15.707], [8.357, 7.178, 21.121], [5.588, 5.426, 22.884], [1.638, 7.175, 22.517], [5.635, 7.174, 20.925], [0.387, 7.178, 20.933], [2.118, 3.424, 18.321], [3.108, 0.178, 21.12], [9.966, 5.447, 19.292], [9.455, 10.259, 16.871], [1.642, 0.175, 22.518], [9.934, 7.206, 17.061], [2.88, 9.374, 17.563], [5.51, 1.812, 13.09], [9.898, 1.934, 19.373], [10.145, 1.546, 14.603], [0.34, 5.43, 22.885], [3.712, 8.459, 14.502], [8.03, 5.428, 22.936], [4.221, 5.425, 21.408], [3.396, 2.215, 17.438], [5.592, 1.928, 22.88], [0.142, 9.483, 13.921], [4.416, 1.924, 19.269], [6.684, 4.455, 16.184], [4.193, 7.915, 17.055], [8.36, 0.175, 21.127], [0.386, 0.174, 20.937], [5.635, 0.175, 20.927], [5.31, 7.194, 18.587], [9.472, 5.429, 21.412], [8.929, 3.594, 11.532], [5.159, 3.371, 17.128], [9.81, 3.045, 15.492], [1.876, 6.534, 17.919], [7.588, 0.239, 13.501], [1.792, 8.553, 14.016], [2.901, 1.447, 12.796], [10.073, 4.117, 13.931], [7.468, 4.44, 18.009], [5.417, 6.557, 13.745], [4.274, 8.933, 19.28], [5.946, 6.339, 16.655], [0.157, 4.574, 16.453], [3.983, 2.72, 13.698], [4.464, 6.97, 15.343]]}, "run_times": ["melt and quench of 2 cells with the learned potential PET-MAD, 64 runs (159 atoms): 2,509 to 5,052 s each on 4 vCPUs (AMD EPYC, Intel Xeon).", "r²SCAN relaxation, 128 runs (159 atoms): 104 to 680 s each on 16 vCPUs (AMD EPYC, Intel Xeon).", "HSE06 single point, 4 runs (159 atoms): 399 to 726 s each on 16 vCPUs (AMD EPYC)."]}